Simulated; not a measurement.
{"formula": "Y6AsTe3Se2", "space_group": "C2/m", "property": "optical response and colour of a metal", "method": {"name": "r²SCAN+rVV10", "program": "dft", "known_error": "In our tests on 21 metals, its reflectance near 633 nm missed the measured one by 4 percentage points in the median, but by 19 to 28 in copper, TiN and AuAl₂, and in an earlier test by 38 in VN."}, "notes": ["The spectrum is that of independent particles, without local fields or spin–orbit coupling. The free electrons' damping isn't calculated, but taken as 0.1 eV. The transitions between bands are smeared by 0.1 eV, and their lifetimes, which would smooth peaks and dips, are left out.", "A reflectance is a flat surface's at normal incidence, and the colour is that of its mirror reflection in daylight. They and ε are means over polarisations. The film is free-standing and has that mean ε, and the sunlight is AM1.5G. The sphere is far smaller than the wavelength, and a value for a range is a mean over photon energy. The dip is the lowest clear local minimum from 390 to 750 nm, and its place is only rough.", "The lowest plasmon is taken as the first energy at which ε₁ rises through zero with an ε₂ under 2, or under 5 if that zero is sharp. The strongest peak of energy loss can lie far higher. Over 8 eV ε₁ often grazes zero, so the plasmon can be many eV wide, and another zero could have counted. Its energy hasn't been tested against measurement."], "values": {"unscreened_plasma_energy_of_free_electrons_eV": 3.24, "least_unscreened_plasma_energy_over_polarisations_eV": 2.36, "polarisation_of_plasmon_and_onset": "in the direction in which the crystal conducts best", "lowest_plasmon_eV": 16.2, "interband_onset_eV": null, "reflectance_percent": {"450 nm": 19, "550 nm": 25, "633 nm": 43, "650 nm": 47}, "permittivity_at_633_nm": {"ε1": -2.2, "ε2": 6.0}, "dip_in_reflectance": {"wavelength_nm": 430, "reflectance_percent": 19}, "interband_ε2": {"0.5 eV": 75, "0.75 eV": 20, "1 eV": 6.8, "1.25 eV": 8.4, "1.5 eV": 16, "2 eV": 5.5, "3 eV": 3.5, "5 eV": 8.5}, "plasmonic_quality_−ε1/ε2_at_633_nm": 0.36, "colour_CIELAB": {"L*": 59, "a*": 13, "b*": 14, "C*": 19}, "sunlight_absorbed_by_an_opaque_piece_percent": 51, "daylight_through_a_10_nm_film_percent": 63, "width_of_hyperbolic_range_eV": 0.59, "absorption_of_a_small_sphere_in_water_um2_per_um3": {"400 to 700 nm": 24, "700 to 1350 nm": 12}, "mean_interband_ε2_from_800_to_2500_nm": 20}, "structure": {"cell": {"a": 7.238, "b": 12.52, "c": 7.405, "beta": 109}, "sites": [["Y", "4i", 0.2551, 0, 0.7839], ["Y", "8j", 0.2355, 0.1638, 0.2151], ["As", "2a", 0, 0, 0], ["Te", "2d", 0, 0.5, 0.5], ["Te", "4h", 0, 0.1684, 0.5], ["Se", "4g", 0, 0.3337, 0]], "relaxed_in": "r²SCAN+rVV10", "starting_structure": "a calculated one from the Alexandria database"}, "ground_state": {"method": "r²SCAN+rVV10", "program": "dft", "energy_above_hull_meV_per_atom": 23, "magnetic_order": "none"}, "notes_on_the_results": {"notes": ["The free electrons' plasma energy is 3.24 eV (3.6 along b, 3.6 at 3° from a and 2.4 nearly perpendicular to the ab plane). The plasmon is given for light polarised in the direction in which the crystal conducts best. That polarisation's ε₁ first rises through zero at 2.10 eV, but with an ε₂ of 2.8 that is too damped to count as a plasmon. With such a loss a zero counts only if its width is under a fifth of its energy, and this one's width is 0.52 eV. The lowest zero that is sharp, or has little loss, is the plasmon at 16.20 eV.", "Up to 8 eV, the mean ε₂ of the transitions between bands has local peaks of 79 at 0.4 eV, 16 at 1.5 eV and 8.8 at 4.6 eV. For light polarised in the direction in which the crystal conducts best, the ε₂ of the transitions between bands is already over 1 at 0.3 eV, the lowest energy that is looked at, so no onset is given. A clear window, in which it stays under 1 just above the plasmon, is looked for only where the plasmon lies under 5 eV.", "At 633 nm, by axis, ε is −3.5 + 12i perpendicular to the ab plane, −1.6 + 3.2i along b and −1.5 + 3.1i along a. Depending on the polarisation, the reflectance runs from 38 to 52%, a contrast of 14 points.", "Between 0.5 and 5 eV, a small sphere of it in water absorbs with its most prominent peak at 1.87 eV, where its cross-section for each volume is 40 μm² per μm³ and ε is −2.4 + 3.4i for the polarisation that absorbs most. The sphere's plasmon needs ε₁ near −3.5 and a small ε₂.", "From 0.76 eV to 1.35 eV the crystal is hyperbolic: ε₁ is negative for one polarisation and positive for another, and in both larger in size than ε₂. The loss matters least at 1.04 eV, where ε is −23 + 8.5i along a and 18 + 4.2i perpendicular to the ab plane. Its lower end is set by the positive ε₁, and just beyond it ε is 5.2 + 5.2i perpendicular to the ab plane. Its upper end is set by the positive ε₁, and just beyond it ε is 27 + 27i perpendicular to the ab plane."]}, "run_times": {"this_property": ["r²SCAN+rVV10 single point with independent-particle optics (12 atoms, 192 k-points, 199 bands, k·p interpolation between the k-points): 1.7 min on 16 vCPUs (AMD EPYC)."]}}